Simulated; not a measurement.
{"property": "capture of carriers at a defect's level", "host": "α-quartz SiO₂", "formula": "SiO2", "space_group": "P3_221", "defect": "B on a site of Si next to P on a site of Si", "symbol": "B_Si–P_Si", "level": "(0/-1)", "series": ["Capture at the levels of B_Si–P_Si in α-quartz SiO₂", "Capture at the (0/-1) level of B_Si in α-quartz SiO₂, alone and with a neighbouring defect", "Capture at the (0/-1) level of P_Si in α-quartz SiO₂, alone and with a neighbouring defect"], "method": "Every value is calculated by DFT, and not measured, in our plane-wave PAW DFT code. Each is under its method's name: the screened hybrid HSE06; DD-r²SCAN, which is r²SCAN with a share of 1/ε∞ = 0.417 of unscreened exact exchange; the middle-range hybrid HISS; or plain r²SCAN, whose gap is too narrow. The cell has 144 sites, on r²SCAN's lattice, with one mean-value k-point and smooth cutoffs centred on 510 eV (HSE06 and HISS) and 540 eV (DD-r²SCAN and r²SCAN). Each charge's start came from a search of many sites, shapes and spins in r²SCAN and HSE06, on an earlier build. HSE06 relaxed those starts. To find two states that a downhill path joins, one charge's structure is then given the other charge and relaxed. Each method relaxed both states at those spins, and followed each along the line through the minima, with closed shells kept unpolarised. Lower electronic states were searched for at both minima's structures, and not at the other points. The points take a looser SCF tolerance than the default, which moved a test's energy by under 0.2 meV. Where the carrier leaves its orbital on the defect, the difference of the two curves is extended as a straight line. Levels have Kumagai and Oba's correction (Phys. Rev. B 89, 195205), and count from that method's own band edges. The ions beyond the cell are added, as a second vibration that a point charge displaces, to the relaxation energies, Huang–Rhys factors, light, barriers and cross-sections. Cross-sections follow Alkauskas, Yan and Van de Walle (Phys. Rev. B 90, 075202), on each method's anharmonic curves. All take HSE06's electron–phonon coupling with the bands within 26 meV of the edge, uncorrected for the cell's charge, and a point charge's Sommerfeld factor at HSE06's harmonic mean mass. That analysis is by our own code. There is no spin–orbit coupling, dispersion term, vibrational entropy or narrowing of the gap by vibrations.", "lab_check": {"result": "This kind missed most of the marks that were set before it was compared with measurements. Only its levels passed. The figures are HSE06's, mostly for Si, Ge and GaN, and no gate oxide or silicon nitride was checked.", "levels": "Passed in HSE06 and DD-r²SCAN, and missed in the other two. 55 of 57 were found, and missed by 0.13 eV on average (10% of the gap), and by up to 0.67. DD-r²SCAN's missed by 0.13, HISS's by 0.18 and r²SCAN's by 0.28. Differences within a host missed by 0.14 eV, which is 90% of their mean size, though those over 0.2 eV had the right sign in 93% of pairs. The only three in oxides (Ga₂O₃ and ZnO) were all about 0.4 eV too shallow (34 to 71% of their depth). HSE06's gaps of GaN and AlN are 8% too narrow, and the other hybrids' 5 to 16% too wide. Oxides' gaps may be further off.", "relaxation_energies": "Missed. 20 were too large by 0.17 eV on average (53% of the measured mean), as an offset and not a factor, and the other hybrids' were larger still. In GaN about 0.07 eV of that comes from how the measured ones are defined. Changes within a host were good to 28%, and those over 0.1 eV had the right sign in 96% of pairs. Ten phonon energies were 37% too low, largely as they leave out the ions beyond the cell.", "light": "Missed. All 16 energies were too low, by 0.45 eV on average (17%; DD-r²SCAN's missed by 12% and HISS's by 11%) and by up to 1.3 in ZnO, though changes over 0.2 eV within a host all had the right sign. Ten widths in GaN were within 11% on average, but their order was unreliable.", "cross_sections": "Missed badly. 30 of 44 got a value. The 16 that release under three times their relaxation energy were off by a median factor of 10, and by up to 10⁵. The other 14 were off by a median factor of about 6,000, and by up to 10¹⁰ or more, nearly all too low, as were all 7 at attractive centres.", "barriers": "Missed. The cross-sections' own had a value for only 11, which missed by 0.02 eV on average, or as much as their size. Of the 16 classical barriers on the curves, 8 were under 0.1 eV, and the rest were 0.12 to 2.3 eV. So a high barrier or a small cross-section here doesn't show that the real capture is slow."}, "known_error": "A random sample, of 69 levels of 25 defects, was repeated in HSE06 in a cell about twice as large, at one k-point. In gaps over 2 eV the levels moved by 0.3% of the gap on average, the relaxation energies by 1.5% of their mean and the barriers by 5% of theirs. In narrower gaps those were 1.3%, 7% and 27%, the last mostly in a few cases. Cross-sections typically moved under twofold, but at worst by over 10⁵ (in Ge). By the later, fuller set of those repeats, about one in nine distances between the minima, and one in seven Huang–Rhys factors, moved by 10% or more. Searching 26 crossings in all coordinates changed their barriers by about 20% of their mean, and lowered 5 by over 0.1 eV. In a small cell, VASP's HSE06 repeated 172 sums of the two relaxation energies to 0.3% of their mean in the wider gaps, and to 0.5% in the narrower. In one more it ended in another electronic state, and was 55% higher. A barrier that rests on an extended curve is rough. Searching 61 defects again, with three times the random moves, found a lower state at 7 of their 183 stable charges (4%).", "definitions": "Q is the mass-weighted distance along the straight line from the higher charge's minimum (x = 0) to the lower's (x = 1). A charge's relaxation energy is its energy at the other's structure above its own minimum. Its phonon energy is from the cell's curvature along Q about that minimum, and its Huang–Rhys factor counts the phonons in its relaxation. A barrier on the curves is the least classical energy at which the two states meet, with the carrier at its band's edge. Tunnelling or a crossing off the line can make a real activation energy far lower, and a repulsive centre's field adds to it. Marcus's is (released − λ)²/4λ, for the mean relaxation energy λ, where the two are within twofold. A capture is inverted if it releases more than the final charge's relaxation energy. Light's energies are vertical ones, between the level and that band's edge. They're given where they lie in the gap and both charges keep the carrier on the defect, and don't show that it glows. A width is at half height, for a Gaussian. It takes one vibration along the line for all those in the cell, and so is narrower than they would give wherever soft and stiff ones both take part. A cross-section is for direct capture by many phonons alone, into one final structure, and is the coefficient over √(3kT/m), with the density-of-states mass. It leaves out capture through excited or hydrogen-like states, other vibrations, Auger capture and light, so a real one can be far larger. The carrier is taken to be in its band, though many oxides trap holes by themselves. A host's atom between the sites, with an empty site beside it, has sometimes just swung aside by about 1 Å, with its bonds whole. A small v is a vacancy.", "notes_with_values_in_HSE06_unless_they_name_another_method": ["Some of these results are doubtful; see the notes after them."], "band_gap_eV": {"HSE06": 7.82, "DD-r²SCAN": 10.58, "HISS": 8.97, "r²SCAN": 6.61}, "level_above_valence_band_eV": {"HSE06": 7.5, "DD-r²SCAN": 9.37, "HISS": 8.41, "r²SCAN": 6.47}, "distance_between_the_minima_u½Å": {"HSE06": 4.49, "DD-r²SCAN": 4.61, "HISS": 4.6, "r²SCAN": 4.46}, "longest_move_of_an_atom_Å": {"HSE06": 0.56, "DD-r²SCAN": 0.58, "HISS": 0.57, "r²SCAN": 0.56}, "part_of_each_relaxation_energy_from_ions_beyond_the_cell_eV": 0.33, "states": [{"charge": 0, "net_spin_μB": 0, "structure_in_HSE06": "One P lies on a 4-fold site of Si, with 4 O at 1.48 to 1.55 Å. One B lies on a 4-fold site of Si, with 4 O at 1.42 to 1.67 Å. Those two atoms are 3.01 Å apart.", "relaxation_energy_eV": {"HSE06": 3.68, "DD-r²SCAN": 4.0, "HISS": 3.95, "r²SCAN": 3.52}, "phonon_energy_meV": {"HSE06": 41, "DD-r²SCAN": 42, "HISS": 42, "r²SCAN": 41}, "Huang_Rhys_factor": {"HSE06": 84.0, "DD-r²SCAN": 90.0, "HISS": 90.0, "r²SCAN": 80.0}}, {"charge": -1, "net_spin_μB": 1, "structure_in_HSE06": "One P lies 0.40 Å from a 4-fold site of Si, with 4 O at 1.60 to 1.76 Å. One B lies on a 4-fold site of Si, with 4 O at 1.46 to 1.49 Å. Those two atoms are 2.83 Å apart.", "relaxation_is_a_rough_one_from_an_extended_curve_in": "HSE06, DD-r²SCAN, HISS and r²SCAN", "relaxation_energy_eV": {"HSE06": 3.92, "DD-r²SCAN": 4.51, "HISS": 4.44, "r²SCAN": 3.55}, "phonon_energy_meV": {"HSE06": 43, "DD-r²SCAN": 45, "HISS": 45, "r²SCAN": 43}, "Huang_Rhys_factor": {"HSE06": 85.0, "DD-r²SCAN": 96.0, "HISS": 95.0, "r²SCAN": 78.0}}], "electron_capture": {"reaction": "B_Si–P_Si(0) + e⁻ → B_Si–P_Si(-1)", "centre": "neutral", "energy_released_eV": {"HSE06": 0.32, "DD-r²SCAN": 1.21, "HISS": 0.57, "r²SCAN": 0.13}, "barrier_rests_on_an_extended_curve_in": "HSE06, DD-r²SCAN, HISS and r²SCAN", "Marcus's_barrier_eV": {"HSE06": 0.79, "DD-r²SCAN": 0.54, "HISS": 0.79, "r²SCAN": 0.82}, "absorbed_light_that_frees_the_carrier_eV": {"HSE06": 4.01, "DD-r²SCAN": 5.21, "HISS": 4.52, "r²SCAN": 3.66}, "direct_multiphonon_cross_section_at_300_K_cm²": {"HSE06": "under 1e-24", "DD-r²SCAN": 3.4e-23, "HISS": "under 1e-24", "r²SCAN": "under 1e-24"}, "in_HSE06": {"coupling_eV_per_u½Å": 0.12, "coupling_taken_at": "B_Si–P_Si(-1)", "Sommerfeld_factor_at_300_K": 1.0}}, "hole_capture": {"reaction": "B_Si–P_Si(-1) + h⁺ → B_Si–P_Si(0)", "centre": "attractive", "energy_released_eV": {"HSE06": 7.5, "DD-r²SCAN": 9.37, "HISS": 8.41, "r²SCAN": 6.47}, "barrier_on_the_curves_eV": {"HSE06": "over 2.5", "DD-r²SCAN": "over 2.5", "HISS": "over 2.5"}, "Marcus's_barrier_eV": {"HSE06": 0.9, "DD-r²SCAN": 1.54, "HISS": 1.06, "r²SCAN": 0.61}, "emitted_light_eV": {"HSE06": 3.82, "DD-r²SCAN": 5.37, "HISS": 4.46, "r²SCAN": 2.95}, "its_width_at_0_K_eV": {"HSE06": 0.85, "DD-r²SCAN": 0.89, "HISS": 0.88, "r²SCAN": 0.81}, "doubts_on_the_cross_section": "An attractive centre often captures much faster through its hydrogen-like states.", "direct_multiphonon_cross_section_at_300_K_cm²": {"HSE06": "under 1e-24", "DD-r²SCAN": "under 1e-24", "HISS": "under 1e-24", "r²SCAN": 2e-24}, "in_HSE06": {"coupling_eV_per_u½Å": 0.014, "coupling_taken_at": "B_Si–P_Si(-1)", "Sommerfeld_factor_at_300_K": 63.0}}, "agreement_between_methods": {"the_level_lies": {"in the gap's upper half": "HSE06, DD-r²SCAN, HISS and r²SCAN"}, "the_lower_barrier_on_the_curves_is": {"the electron's": "HSE06, DD-r²SCAN, HISS and r²SCAN"}, "the_electron's_capture_is": {"not inverted": "HSE06, DD-r²SCAN, HISS and r²SCAN"}, "the_hole's_capture_is": {"inverted": "HSE06, DD-r²SCAN, HISS and r²SCAN"}, "range_of_λ_among_the_hybrids_as_percent_of_its_mean": 11}, "atoms_in_HSE06": {"orbital_that_takes_the_carrier": "By Löwdin's projections at x = 0.6 and one k-point, which can make like atoms differ, it has 48% on P1 (mostly p), 15% on O4 (mostly p) and 14% on O7 (mostly p), and 2% on the half of the atoms that is furthest from the defect.", "columns": "atom | place at x = 0, in Å from the defect's middle | move to x = 1, in Å | moments at x = 0 and 1, in μB | Bader charges likewise", "nearest_atoms": ["P1 | 1.23 0.06 -0.88 | -0.17 -0.13 0.06 | 0.00 0.48 | 3.94 3.04", "B1 | -1.23 -0.06 0.88 | 0.07 0.10 0.07 | 0.00 0.01 | 2.47 2.46", "O1 | -1.02 0.94 1.87 | -0.25 0.12 0.13 | 0.00 0.01 | -1.66 -1.64", "O4 | 0.26 -0.35 0.18 | 0.03 0.39 0.41 | 0.00 0.18 | -1.56 -1.54", "O5 | 0.85 1.37 -1.59 | -0.13 -0.02 0.11 | 0.00 0.03 | -1.64 -1.63", "O6 | 2.63 0.32 -0.29 | -0.10 -0.10 0.02 | 0.00 0.02 | -1.64 -1.63", "O7 | 1.38 -1.01 -1.99 | 0.23 0.25 -0.34 | 0.00 0.18 | -1.64 -1.56", "Si1 | 2.38 -2.12 -2.72 | 0.05 0.07 -0.09 | 0.00 0.02 | 3.35 3.33"]}, "curves_in_HSE06": {"columns": "x | Q in u½Å | the cell's energy in eV above its own minimum, of B_Si–P_Si(0) | of B_Si–P_Si(-1). Brackets mark a point that the curve leaves out, as one charge's electrons are changing their state there or before it, and a dash one that wasn't obtained.", "points": ["-0.71 | -3.20 | 2.631 | (3.465)", "-0.54 | -2.44 | 1.426 | (2.282)", "-0.37 | -1.66 | 0.622 | (1.494)", "-0.19 | -0.86 | 0.159 | (1.041)", "0.00 | 0.00 | 0.000 | (0.885)", "0.20 | 0.90 | 0.155 | (1.009)", "0.40 | 1.80 | 0.596 | (1.129)", "0.60 | 2.70 | 1.294 | 0.677", "0.80 | 3.59 | 2.222 | 0.183", "1.00 | 4.49 | 3.351 | 0.000", "1.18 | 5.29 | 4.484 | 0.144", "1.36 | 6.12 | 5.769 | 0.589", "1.56 | 7.03 | 7.248 | 1.376", "1.79 | 8.06 | 8.954 | 2.560"]}, "host_crystal": {"primitive_cell_Å": ["4.9192 0.0000 0.0000", "-2.4596 4.2602 0.0000", "0.0000 0.0000 5.4160"], "supercell_matrix": [[-2, 1, 0], [-2, -3, 0], [2, 1, 2]], "nearest_image_Å": 13, "means_over_directions_in_r²SCAN": {"optical_permittivity": 2.4, "static_permittivity": 4.5, "mean_longitudinal_optical_phonon_meV": 124}, "masses_of_one_band_and_valley_in_HSE06": {"electron": {"density_of_states": 0.49, "harmonic_mean": 0.49}, "hole": {"density_of_states": 4.2, "harmonic_mean": 3.0}}}, "notes_on_the_results": {"notes_with_values_in_HSE06_unless_they_name_another_method": ["This B_Si–P_Si(0) lies 0.04 eV above the lowest that was found at that charge. The level between the two charges' lowest states is at 7.54 eV from the valence band's edge.", "B_Si–P_Si(-1) is never the lowest charge (a negative U), by at least 0.73 eV: 0 and -2 are equal at 6.81 eV from the valence band's edge.", "In HSE06 and HISS the bound on the hole's barrier holds only on this straight line. Two parabolas with the mean relaxation energy would cross at under half that height, so a bent path may be far lower.", "In DD-r²SCAN the carrier changes its orbital on the defect between the minima. The curves keep to one orbital, so barriers beyond that change are less sure.", "A level that involves a strongly relaxed state can depend on the cell. "]}, "run_times": ["HSE06 relaxation and search for lower electronic states in our DFT code, 3 runs (144 atoms): 17 to 33 s each on one H100.", "HSE06 in our DFT code: both charges' relaxations, the points of both curves, and the searches for lower electronic states (144 atoms): 123 s on one H100.", "HSE06 relaxation of the perfect supercell, and band edges in the primitive cell, in our DFT code (144 atoms): 15 s on one H200.", "HSE06 electron–phonon couplings with the band edges in our DFT code (144 atoms): 86 s on one H100.", "DD-r²SCAN in our DFT code: both charges' relaxations, the points of both curves, and the searches for lower electronic states (144 atoms): 182 s on one H100.", "DD-r²SCAN relaxation of the perfect supercell, and band edges in the primitive cell, in our DFT code (144 atoms): 14 s on one H200.", "HISS in our DFT code: both charges' relaxations, the points of both curves, and the searches for lower electronic states (144 atoms): 183 s on one H100.", "HISS relaxation of the perfect supercell, and band edges in the primitive cell, in our DFT code (144 atoms): 24 s on one H200.", "r²SCAN in our DFT code: both charges' relaxations, the points of both curves, and the searches for lower electronic states (144 atoms): 513 s on 32 vCPUs (Intel Xeon 6975P-C).", "r²SCAN relaxation of the perfect supercell, and band edges in the primitive cell, in our DFT code (144 atoms): 10 s on 32 vCPUs (AMD EPYC)."]}